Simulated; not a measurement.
{"formula": "CsRa2Cr2F11", "space_group": "I4/mmm", "property": "magnetic ordering temperature, exchange couplings and magnons", "method": {"name": "r²SCAN+U (U = 1 eV on Cr) fit to collinear orders' energies, with a classical Monte Carlo", "program": "The DFT code and UppASD 6.0.2", "known_error": "On oxides and fluorides with a U it was mostly too low, and came within a quarter of the measured ordering temperature for 7 of 9 in our first test but only 1 of 11 in a second, where it gave 0.1 to 2 times the measured one, and it was far too high for a ferromagnetic iodide."}, "notes": ["The couplings are from the energies of collinear orders, with the relaxed crystal held. 11 runs were made, in cells of up to 32 atoms. The k-meshes have 16 to 32 points.", "The Curie–Weiss temperature is much rougher than an ordering temperature, and can have the wrong sign where couplings compete.", "A coupling's neighbours are the number of such pairs that an atom of its first site has, on average.", "With the same couplings, quantum spins S would have mean-field and Curie–Weiss temperatures (S + 1)/S times as large as these classical ones.", "With a U the couplings and magnons may still be too strong. Classical spins order too low, which can hide that in the temperature.", "The values leave out spin–orbit coupling.", "The remaining notes are on the crystal's structure and ground state.", "Nearly all the compounds of Ra from which the hull is built are copies of like elements' compounds, so a missing competing phase is likelier than usual.", "In our tests on five chlorides and bromides, the gap in r²SCAN with a U was up to 1.5 eV too narrow. We have tested no fluoride, whose gap may be several eV too narrow.", "r²SCAN+U can choose the wrong magnetic order, or give one to a crystal that really has none."], "values": {"neel_temperature_K": null, "mean_field_temperature_K": null, "curie_weiss_temperature_K": -41, "model_keeps_the_order": true, "magnon_bandwidth_meV": null, "mean_spins_with_what_they_induce_μB": {"Cr": 3.0}, "chief_couplings": [{"pair": "Cr–Cr", "distance_Å": 3.83, "neighbours": 1, "spins": "opposed", "J_meV": -10.5}, {"pair": "Cr–Cr", "distance_Å": 5.8, "neighbours": 4, "spins": "opposed", "J_meV": -0.03}, {"pair": "Cr–Cr", "distance_Å": 6.13, "neighbours": 4, "spins": "parallel", "J_meV": 0.0}, {"pair": "Cr–Cr", "distance_Å": 7.23, "neighbours": 4, "spins": "opposed", "J_meV": 0.0}]}, "structure": {"cell": {"a": 6.133, "c": 15.37}, "sites": [["Cs", "2a", 0, 0, 0], ["Ra", "4d", 0, 0.5, 0.25], ["Cr", "4e", 0, 0, 0.3753], ["F", "2b", 0, 0, 0.5], ["F", "4e", 0, 0, 0.251], ["F", "16m", 0.2202, 0.2202, 0.3682]], "relaxed_in": "r²SCAN+U (U = 1 eV on Cr)", "starting_structure": "a guess, made by putting other elements into another crystal's structure, with its cell estimated from like compounds, by learned potentials and a fit to DFT's volumes"}, "ground_state": {"method": "r²SCAN+U", "program": "dft", "energy_above_hull_meV_per_atom": 0, "magnetic_order": "antiferromagnetic"}, "notes_on_the_results": {"notes": ["They are fitted to E = −Σ J e·e over pairs of unit vectors, so a positive J favours parallel spins. There are 4 couplings, out to 7.2 Å, which take in those of longer bonds. The fit misses the energies by 0.00 meV per spin, where those energies span 11 meV per spin.", "All of one atom's couplings add up to: Cr +10.6 meV. In such a sum each counts as positive where it favours this order. In the model, parallel spins lie 11 meV per spin above this order, with the structure held.", "In the model this order is stable against every small turn, so no spiral, canting or other order lies lower.", "In a classical Monte Carlo (UppASD) it is disordered even at a twenty-fifth of the 41 K of mean field, so no ordering temperature or magnons are given. Its couplings of over a twentieth of the strongest join the spins only into small groups."]}, "run_times": {"this_property": ["r²SCAN+U single point, 8 runs (spin-polarised): from 37 s (16 atoms, 32 k-points) to 3.8 min (32 atoms, 16 k-points) on 4 vCPUs (Intel Xeon), summing to 17 min.", "r²SCAN+U single point, 3 runs (32 atoms, 25 k-points, spin-polarised): 30 to 50 s each on 16 vCPUs (Intel Xeon), summing to 2.0 min.", "UppASD, classical Heisenberg Monte Carlo temperature scan with the model's ground state and spin waves (2 spins and 13 couplings per cell, supercells of some thousands of spins): 5 s on 16 vCPUs (Intel Xeon).", "Together these used 1.7 vCPU-hours."]}}